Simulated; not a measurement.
{"material": "amorphous Si₄₂Al₃₀Mg₁₅Y₁₃ oxynitride with 21% N", "family": "silicate, aluminate and oxynitride glasses", "design": {"Al": 30, "Mg": 15, "Sr": 0, "La": 0, "Y": 13, "Sc": 0, "Ta": 0, "Ti": 0, "nitrogen": 21}, "nominal_atomic_percent": {"Si": 16.94, "Al": 12.1, "Mg": 6.05, "Y": 5.24, "O": 47.14, "N": 12.53}, "method": "A learned potential (a NEP fitted to r²SCAN) cooled 16 melts of about 400 atoms from 3769 K at 7 K/ps in LAMMPS. Anions were kept from pairing in the melts, and any percentage of N in the name is of the anions. The densities and neighbours are the potential's, at 300 K, over the 16 that stayed amorphous. The mean coordination counts the anions around a cation, which lie within 2.4 Å of Al, 2.7 Å of Mg, 2.1 Å of Si and 3 Å of Y, or 0.1 Å more for nitrogen. The neighbours are counted in the same way. The rest are means over small cells, which the potential quenched faster. r²SCAN in the DFT code relaxed the atoms without spin, in a cell whose volume the potential had set, and HSE06 was run on the result. A gap lies between a cell's highest filled and lowest empty levels at Γ, so tail and defect states count. The formation energy is from the elements' crystals and O₂ and N₂ molecules, with no correction. The quench is many orders of magnitude faster than any real melt's, and the glass has no hydrogen or pores, so a deposited film may be denser or lighter. This composition may crystallise, unmix or lose nitrogen when it is really melted.", "check_against_measurements": {"summary": "This method's density was compared with 56 measurements on bulk silicate, aluminate and oxynitride glasses, of which 23 were new after the potential's last refit. It was 4% low on average and 11% low at worst, in the only glass with Ta, and a change between two glasses was off by 3.7% (root mean square). Only one glass had Ti, and every one with nitrogen also had Mg, Sr, Sc, Y or La. The number density is the same quantity over the known mean mass, so it has the same errors. No deposited film was compared, and nor was any gap, formation energy or coordination number.", "properties": {"density": {"bar": "met", "least_change_taken_as_resolved": "8%"}, "number density": {"bar": "met", "least_change_taken_as_resolved": "8%"}}}, "density_g_per_cm3": {"mean": 3.138, "standard_error": 0.011}, "atoms_per_nm3": {"mean": 80.595, "standard_error": 0.258}, "mean_coordination": {"mean": 4.523, "standard_error": 0.008}, "formation_energy_ev_per_atom": {"mean": -2.682, "standard_error": 0.01}, "r2scan_gap_ev": {"mean": 3.522, "standard_error": 0.101}, "hse06_gap_ev": {"mean": 4.422, "standard_error": 0.112}, "each_glass_density_g_per_cm3": [3.103, 3.107, 3.201, 3.133, 3.173, 3.198, 3.157, 3.111, 3.149, 3.079, 3.144, 3.123, 3.157, 3.147, 3.19, 3.036], "neighbours": {"Al": {"O": {"number": 3.336, "distance_angstrom": 1.804}, "N": {"number": 0.855, "distance_angstrom": 1.887}}, "Mg": {"O": {"number": 4.103, "distance_angstrom": 2.111}, "N": {"number": 0.752, "distance_angstrom": 2.217}}, "Si": {"O": {"number": 2.654, "distance_angstrom": 1.649}, "N": {"number": 1.352, "distance_angstrom": 1.719}}, "Y": {"O": {"number": 5.469, "distance_angstrom": 2.388}, "N": {"number": 1.11, "distance_angstrom": 2.491}}}, "small_cells": {"asked": 6, "relaxed": 6, "with_hse06": 6, "whose_relaxation_ended_early": 0, "with_crystalline_order": 0}, "run_times": ["a learned potential's quench at 7 K/ps in LAMMPS, 4 melts to a run, 4 runs (397 to 402 atoms): 3,281 to 5,429 s each on 4 vCPUs (AMD EPYC, Intel Xeon).", "a learned potential's quench of 6 small cells in LAMMPS (82 atoms): 214 s on 4 vCPUs (AMD EPYC).", "r²SCAN relaxation, 6 runs (79 to 82 atoms): 26 to 56 s each on 16 vCPUs (AMD EPYC, Intel Xeon).", "r²SCAN single point, 6 runs (79 to 82 atoms): 7 to 9 s each on 16 vCPUs (Intel Xeon).", "HSE06 single point, 6 runs (79 to 82 atoms): 19 to 29 s each on 16 vCPUs (Intel Xeon)."]}